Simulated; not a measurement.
{"formula": "Pb2MoO5", "space_group": "C2/m", "property": "lattice thermal conductivity", "of": {"temperature_K": 600}, "method": {"name": "the phonons' Boltzmann equation with three-phonon, four-phonon and isotope scattering, and wave-like tunnelling between branches, on forces from r²SCAN", "program": "The DFT code, phono3py 4.13 and FourPhonon 1.3, with our own scripts for the force constants", "known_error": "In our tests near 300 K, some in PBEsol, crystals that were too anharmonic for this method or had imaginary modes came out at 0.3 to 4 times the measured value."}, "notes": ["An element's sites are numbered in the order in which the structure lists them.", "Wavevectors q are in the reciprocal axes of the conventional cell.", "The vibrations are calculated without spin–orbit coupling, which can shift them with such heavy atoms.", "The remaining notes are on the crystal's structure and ground state.", "In a wide-gap oxide of Ti, V, Nb, Ta, Mo or W, the gap in r²SCAN is typically 0 to 15% below the measured edge of absorption, by our tests."], "caution": "Some of these results are doubtful; see the notes after them.", "values": {"conductivity_W_per_m_K": null}, "structure": {"cell": {"a": 14.26, "b": 5.818, "c": 7.358, "beta": 113.52}, "sites": [["Pb", "4i", 0.0122, 0, 0.2545], ["Pb", "4i", 0.364, 0, 0.8868], ["Mo", "4i", 0.3312, 0, 0.3395], ["O", "4g", 0, 0.247, 0], ["O", "4i", 0.2008, 0, 0.3031], ["O", "4i", 0.4102, 0, 0.599], ["O", "8j", 0.1449, 0.2578, 0.7795]], "relaxed_in": "r²SCAN", "starting_structure": "a measured one from the Crystallography Open Database"}, "ground_state": {"method": "r²SCAN", "program": "dft", "energy_above_hull_meV_per_atom": 0, "magnetic_order": "none"}, "notes_on_the_results": {"notes": ["The conductivity isn't settled, since at 600 K the calculated widths of its phonons are on average 45.2% of their frequencies, counting none as over 100%, and we trust this perturbation theory only up to 8%. Without four-phonon scattering, whose calculated rates are unsure once they are so high, the mean width would be 12.2%. The fitted force constants give no imaginary phonon.", "The solution itself came to 0.67 W/(m K), as a mean over directions. That and the figures below may be far off, and count as no values. In our tests, crystals that were too anharmonic mostly came out at 0.4 to 0.9 times their measured conductivities, but CuI at 4 times. The force constants were fitted to the forces in 86 randomly displaced supercells, with Born charges found by perturbation theory with r²SCAN.", "By direction, the solution came to 0.63 W/(m K) along a, 0.73 along b and 0.69 along c, and its principal values are 0.55, 0.71 and 0.73. The lowest lies 22° from the normal to b and c.", "The heat capacity is 2.21 MJ/(m³ K). In displacements as large as classical thermal motion's, the cubic forces are 21% of the harmonic ones. The strongest bonds set that figure, which says little of a loosely held atom. Over all the modes, most of which carry little heat, the phonons' widths are on average 45.2% of their frequencies, and would be 12.2% without four-phonon scattering. Four-phonon collisions make 50% of the scattering of those that carry the heat.", "Half of the heat is carried by phonons below 121 cm⁻¹, and nine tenths below 434, in a spectrum that reaches 912 and whose widest gap runs from 473 to 780. Half is carried by free paths of over 0.30 nm, in modes that hold 3.6% of the heat capacity. Half is carried by phonons that are faster than 1.8 km/s, and half by those that live longer than 0.15 ps. These medians follow whichever modes still carry the heat, so more scattering can raise them.", "By frequency, in steps of 50 cm⁻¹ from zero, the shares of the heat are 40, 7, 6, 2, 0, 4, 11, 12, 12 and 2%, with 4% above 500. By branch, counted from the lowest at each wavevector, the first 6 carry 13, 14, 11, 1, 2 and 1%, and the other 42 together 58%.", "These are the 8 modes with the largest shares of the heat on this mesh of 378 wavevectors, each with its number of equivalent wavevectors, its frequency, speed and lifetime, and their joint share: branch 3 at q = (0, 1/9, 0), ×2, 20 cm⁻¹, 3.0 km/s, 2.7 ps, 3.4%; branch 3 at q = (1/3, 0, −1/7), ×2, 25 cm⁻¹, 2.8 km/s, 1.3 ps, 1.9%; branch 3 at q = (0, 0, 1/7), ×2, 21 cm⁻¹, 3.0 km/s, 1.2 ps, 1.7%; branch 1 at q = (1/3, 1/9, 0), ×4, 12 cm⁻¹, 1.1 km/s, 3.8 ps, 1.4%; branch 2 at q = (0, 0, 1/7), ×2, 11 cm⁻¹, 1.8 km/s, 2.5 ps, 1.2%; branch 2 at q = (2/3, 0, −1/7), ×2, 28 cm⁻¹, 2.4 km/s, 1.6 ps, 1.1%; branch 2 at q = (2/3, 1/9, −1/7), ×4, 28 cm⁻¹, 2.4 km/s, 0.83 ps, 1.0%; branch 2 at q = (1/3, 1/9, −2/7), ×4, 24 cm⁻¹, 1.7 km/s, 1.2 ps, 0.8%. The modes nearest Γ also stand for the longer waves that the mesh misses, so their shares, and those of the lowest frequencies, depend on the mesh. The four-phonon rates are sampled at random, so the lifetime and share of a mode that is scattered mostly that way can be far off.", "It would be 30% higher without four-phonon scattering, the same with one isotope of each element, and the same by relaxation times, which treat every collision as resisting the flow. Tunnelling between modes gives 87% of it, or 0.58 W/(m K), which is left out of the shares of the heat above. In grains of 100 nm, whose walls scatter every phonon, it is 0.66 W/(m K), or 99% as much. That includes 0.58 W/(m K) of tunnelling, which was calculated again with the walls' scattering added to the modes' widths. Of the heat in those grains, tunnelling aside, half is carried below 126 cm⁻¹ and nine tenths below 434, and the lowest three branches carry 37%. With tunnelling, the conductivity within such a grain is 0.63 W/(m K) along a, 0.73 along b and 0.69 along c. Tunnelling isn't calculated again for the mean values without four-phonon scattering and with one isotope of each element, but is held at 0.58 W/(m K).", "By the fitted force constants, the lowest optical mode at Γ is 36 cm⁻¹, with 58% of its kinetic energy on Pb (47% on Pb2 and 11% on Pb1) and 41% on O (33% on O4); and the lowest mode of the waves that double the cell, at q = (1/2, 1/2, 0), is 17 cm⁻¹, with 70% of its kinetic energy on Pb (48% on Pb2 and 21% on Pb1), 17% on Mo and 14% on O. Under 40 cm⁻¹ the fit can be off by tens of cm⁻¹, and can hide a weak instability. A mode can be low because its atoms are heavy, so these shares needn't show which atom is held most loosely.", "At 600 K its phonons are strongly damped. Heat then also shifts their frequencies, which is left out, and can change the value by a third or more. The widths and the four-phonon share may be too high, and the conductivity too low, since the crystal has stiff bonds, with phonons up to 912 cm⁻¹, and where such bonds swing, as in a molecular ion, this method can overstate four-phonon scattering.", "A separate calculation of its harmonic spectrum, by frozen waves, found no imaginary mode at its own wavevectors."]}, "run_times": {"this_property": ["Drawing of randomly displaced supercells: 2 s on 4 vCPUs (Intel Xeon).", "r²SCAN single point, 89 runs: from 11 s (48 atoms, 4 k-points) to 4.4 min (80 atoms, 6 k-points) on 4 vCPUs, summing to 59 min.", "r²SCAN single point (80 atoms, 6 k-points): 21 s on 16 vCPUs (AMD EPYC).", "r²SCAN DFPT permittivity and Born charges with their ground state (16 atoms, 36 k-points, further k-points of its own for the field's response): 18 s on 4 vCPUs (AMD EPYC 9R45).", "phono3py and FourPhonon, phonon Boltzmann transport with three-phonon scattering and randomly sampled four-phonon processes, after a fit of force constants to given forces (16 atoms, 378 three-phonon q-points): 3.8 min on 16 vCPUs (AMD EPYC).", "Together these used 5.1 vCPU-hours."]}}